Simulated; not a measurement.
{"formula": "PtI2Cl2", "space_group": "Cmmm", "property": "electric field gradients and quadrupole couplings", "method": {"name": "r²SCAN+rVV10", "program": "dft", "known_error": "In our tests on 74 crystals, 83 quadrupole couplings of various elements lay typically 10% from the measured ones, and within 25% four times in five, though small ones can be far off."}, "notes": ["The gradients are for atoms at rest. Vzz is the tensor's principal value of largest size. A coupling is the size of eQVzz/h, for the isotope's tabulated quadrupole moment Q (Stone, IAEA, INDC(NDS)-0833, 2021).", "Spin–orbit coupling is left out, which can move the gradients at and beside Pt and I. In our tests it moved some heavy elements' by next to nothing, and Bi's in Bi₂Se₃ by over half."], "caution": "The crystal's structure or ground state is in some doubt; see the notes after the results.", "structure": {"cell": {"a": 8.014, "b": 8.788, "c": 3.946}, "sites": [["Pt", "2a", 0, 0, 0], ["I", "4j", 0, 0.2055, 0.5], ["Cl", "4g", 0.2924, 0, 0]], "relaxed_in": "r²SCAN+rVV10", "starting_structure": "a guess, made by putting other elements into another crystal's structure, and relaxing or resizing it with learned potentials"}, "values": {"sites": {"Pt": {"Vzz_1e21_V_per_m2": null}, "I": {"Vzz_1e21_V_per_m2": -100, "asymmetry": 0.13, "isotope": "127I", "quadrupole_coupling_size_MHz": 1667, "highest_NQR_line_MHz": 498}, "Cl": {"Vzz_1e21_V_per_m2": 28.2, "asymmetry": 0.09, "Vzz_axis": "along a (towards a neighbouring Pt)", "isotope": "35Cl", "quadrupole_coupling_size_MHz": 55.8, "highest_NQR_line_MHz": 27.9}}}, "ground_state": {"method": "r²SCAN+rVV10", "program": "dft", "energy_above_hull_meV_per_atom": 0, "magnetic_order": "none"}, "notes_on_the_results": {"notes": ["In 10²¹ V/m², Vzz comes out as −11.2 (asymmetry 0.43) at Pt. That isn't given as a value, since it's what is left of large parts that cancel, on which our codes have disagreed.", "By Löwdin's projections, Cl's p orbital along the axis of Vzz holds 1.52 electrons, and the two across it 1.96 each on average. These counts move charge from anions to cations, so they compare only between sites with like neighbours, and to about 0.03 electron. In our tests such counts followed large changes of a gradient, but not always those of about 10%.", "The remaining notes are on the crystal's structure and ground state.", "In r²SCAN+rVV10, a gap as narrow as this crystal's is often half the real one, or less."]}, "run_times": {"this_property": ["r²SCAN+rVV10 single point with electric field gradients (5 atoms, 300 k-points): 16 s on 4 vCPUs (Intel Xeon).", "r²SCAN+rVV10 single point (5 atoms, 300 k-points): 35 s on 4 vCPUs (Intel Xeon).", "Together these used 3.4 vCPU-minutes."]}}